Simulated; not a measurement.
{"formula": "LaCeO2Cl2", "space_group": "P4mm", "property": "band gap", "method": {"name": "HSE06, without phonons or spin–orbit coupling", "program": "dft", "known_error": "We have no test on such magnets, and in our tests on 44 magnetic insulators of 3d metals HSE06 missed the measured gap by 0.7 eV on average."}, "notes": ["The least direct gap is taken within one spin.", "The remaining notes are on the crystal's structure and ground state.", "r²SCAN+U can choose the wrong magnetic order, or give one to a crystal that really has none."], "caution": "The crystal's structure or ground state is in some doubt; see the notes after the results.", "structure": {"cell": {"a": 4.099, "c": 6.923}, "sites": [["La", "1a", 0, 0, 0], ["Ce", "1b", 0.5, 0.5, 0.3481], ["O", "2c", 0.5, 0, 0.1768], ["Cl", "1a", 0, 0, 0.5429], ["Cl", "1b", 0.5, 0.5, 0.8064]], "relaxed_in": "r²SCAN+U (U = 1 eV on Ce)", "starting_structure": "a calculated one from the Open Quantum Materials Database"}, "values": {"band_gap_eV": 3.45, "gap_type": "indirect, but nearly direct", "valence_top_at": "Z", "conduction_bottom_at": "Γ", "least_direct_gap_eV": 3.48, "least_direct_gap_at": "Γ", "sizes_of_the_largest_moments_within_atomic_spheres_μB": {"Ce": 0.94}}, "ground_state": {"method": "r²SCAN+U", "program": "dft", "energy_above_hull_meV_per_atom": 1, "band_gap_eV": 1.49, "magnetic_order": "ferromagnetic", "kind_of_order_is_decided_in_this_method": false}, "notes_on_the_results": {"notes": ["Both edges belong to the majority spin.", "The remaining notes are on the crystal's structure and ground state.", "The magnetic order is undecided, since the lowest states are too close to rank with confidence.", "The gap depends on the order: in r²SCAN+U and on the same k-points, another state, with opposed spins and no net moment, has a gap that is 0.15 eV wider."]}, "run_times": {"this_property": ["HSE06 single point with band energies (6 atoms, 75 k-points, bands at 8 k-points, spin-polarised): 92 s on 16 vCPUs (AMD EPYC)."]}}